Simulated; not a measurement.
{"formula": "Li2ScIO6", "space_group": "R3", "property": "point defect", "of": {"defect": "O vacancy", "site": ["O", "9b", 0.0502, 0.6836, 0.2892]}, "method": {"name": "DD-RSH-CAM supercell at one k-point, with the atoms held where r²SCAN left them after a search in PBEsol, and corrected for its size", "program": "VASP 6.6.1, with our DFT code for the band gap and the permittivities, and pydefect 0.10.1 for the correction", "known_error": "Seven anion vacancies' levels were 0.2 eV from measured ones on average."}, "notes": ["VASP then ran DD-RSH-CAM on three of the defect's structures and on the perfect cell, with the atoms held. Those are the states that were stable in r²SCAN or might become so, and the hybrid hasn't tested any other charge. The valence-band top is the perfect cell's highest level, moved by r²SCAN's step from its k-point to the true top, and the gap of 6.5 eV is DD-RSH-CAM's by our DFT code. These values leave out spin–orbit coupling, which hardly changes the ground state's gap. DD-RSH-CAM's share of exact exchange falls from 100% at short range to 26% at long range, which is the inverse of the crystal's electronic permittivity, and is half way between at 0.3 Å.", "In our tests on nine oxides of Zn, Cd or main-group metals, DD-RSH-CAM's gap was always wider than the measured one, by 0.7 eV on average. So this gap may be too wide, and levels may lie nearer one edge or both than is given.", "The remaining notes are on the crystal's structure and ground state.", "The gap in r²SCAN is typically 20 to 30% too narrow, by our tests."], "caution": "Some of these results are doubtful; see the notes after them.", "structure": {"cell": {"a": 5.124, "c": 13.735}, "sites": [["Li", "3a", 0, 0, 0], ["Li", "3a", 0, 0, 0.4889], ["Sc", "3a", 0, 0, 0.2123], ["I", "3a", 0, 0, 0.706], ["O", "9b", 0.0116, 0.3794, 0.4465], ["O", "9b", 0.0502, 0.6836, 0.2892]], "relaxed_in": "r²SCAN", "starting_structure": "a calculated one from the Alexandria database"}, "values": {"host_band_gap_eV": 6.52, "stable_charges": [2, 1, 0], "further_charges_may_be_stable": true, "transition_levels": [{"charges": "+2/+1", "above_valence_band_eV": 3.13, "below_conduction_band_eV": 3.39}, {"charges": "+1/0", "above_valence_band_eV": 3.37, "below_conduction_band_eV": 3.14}]}, "ground_state": {"method": "r²SCAN", "program": "our DFT code", "energy_above_hull_meV_per_atom": 0, "magnetic_order": "none"}, "notes_on_the_results": {"notes": ["Charges from +2 to 0 were calculated, in a supercell of 80 atoms whose images lie 10.2 Å apart. There, at one mean-value k-point, away from Γ, VASP relaxed seven defect structures with PBEsol, and then, with r²SCAN, the best at each charge that the defect held. A relaxation stops, often at its first step in the second functional, once it is predicted to gain under 4 meV more in the first or 8 meV in the second, and that gain is counted. One that runs out of steps may have up to 50 meV left. The size correction (after Kumagai and Oba) uses a static permittivity of 13.2 to 19.9 by axis. Of two sites it is on the one that is lowest at a charge of +2, by 0.13 eV in PBEsol. Its other charges were started only there, and on another site its levels may differ.", "As the Fermi level rises through the gap, the defect's charge goes from +2 to +1, then 0. (+2/+1) lies 3.13 eV above the valence-band top and 3.39 eV below the conduction-band bottom. (+1/0) lies 3.37 eV above the valence-band top and 3.14 eV below the conduction-band bottom. No negative state was found to be stable in the gap.", "Counting from the valence-band top, the study from r²SCAN's energies, in HSE06's gap of 4.7 eV, has (+2/+1) at 1.96 eV; (+1/0) at 2.14 eV. That puts (+2/+1) 2.71 eV and (+1/0) 2.52 eV below HSE06's conduction-band bottom.", "At a charge of +2, its nearest I (at first 1.88 Å away) moves about 0.25 Å outwards, its nearest Li (at first 1.98 Å away) moves about 0.25 Å outwards, and its nearest Sc (at first 2.06 Å away) moves about 0.3 Å outwards. At a charge of +1, with one unpaired electron and 92% of the atoms' spin on four O and one I, its nearest I (at first 1.88 Å away) moves about 0.05 Å outwards, its nearest Li (at first 1.98 Å away) moves about 0.25 Å outwards, and its nearest Sc (at first 2.06 Å away) moves about 0.3 Å outwards. At a charge of 0, its nearest I (at first 1.88 Å away) moves about 0.15 Å inwards, its nearest Li (at first 1.98 Å away) moves about 0.25 Å outwards, and its nearest Sc (at first 2.06 Å away) moves about 0.25 Å outwards.", "At a charge of 0, DD-RSH-CAM leaves a force of 1.9 eV/Å, net of any in the perfect cell, on an atom, so that state might gain up to some tenths of an eV by relaxing.", "No run was made at a negative charge, since the search stops where PBEsol shows no level of the defect's own for more electrons, so such a state isn't ruled out."]}, "run_times": {"this_property": ["Our DFT code, r²SCAN DFPT permittivity and Born charges with their ground state (10 atoms, 98 k-points, further k-points of its own for the field's response): 5 s on 16 vCPUs (AMD EPYC).", "Our DFT code, RPA@r²SCAN dielectric matrix at one q-point with its ground state (10 atoms, 9 k-points, 934 empty bands, 150 eV screening cutoff): 12 s on 16 vCPUs (Intel Xeon).", "Our DFT code, DD-RSH-CAM single point (10 atoms, 4×4×4 k-mesh): 22 s on 16 vCPUs (Intel Xeon).", "Our DFT code, DD-RSH-CAM's screened stand-in single point with band energies (10 atoms, 4×4×4 k-mesh, bands at 1 k-point): 14 s on 16 vCPUs (AMD EPYC).", "Our DFT code, r²SCAN single point (10 atoms, 98 k-points): 10 s on 4 vCPUs (Intel Xeon).", "Our DFT code, HSE06 single point with band energies (10 atoms, 4×4×4 k-mesh, bands at 1 k-point): 15 s on 16 vCPUs (Intel Xeon).", "Our DFT code, r²SCAN single point with band energies (10 atoms, 6×6×6 k-mesh, bands at 4 k-points): 16 s on 4 vCPUs (Intel Xeon).", "Our DFT code, r²SCAN DFPT Γ-point phonons, permittivity and Born charges with their ground state (10 atoms, 98 k-points, further k-points of its own for the field's response): 22 s on 16 vCPUs (Intel Xeon).", "pydefect, finite-size charge corrections, 9 runs: 2 to 3 s each on 4 vCPUs (AMD EPYC), summing to 25 s.", "Its runs, timed or not, include those on the perfect crystal, and the semilocal search for the defect's structures."]}}